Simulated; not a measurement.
{"formula": "Ag3CrI2F6", "space_group": "C2/m", "property": "band gap", "method": {"name": "HSE06, without phonons or spin–orbit coupling", "program": "dft", "known_error": "In our tests on 44 magnetic insulators of 3d metals, HSE06 missed the measured gap, mostly an edge of absorption, by 0.7 eV on average, and was usually too wide."}, "notes": ["Whether the gap is direct is judged in the zone of the magnetic cell, which is twice as large as the crystal's primitive cell and folds its bands.", "Spin–orbit coupling, which is left out, may narrow or close this gap.", "In our tests on 207 iodides, it took 0.2 eV off the gap in the median, and up to 0.5.", "HSE06 can hold up moments and open a false gap in a compound that is really a metal, as many with one d electron or a mixed valence are.", "HSE06 with spin–orbit coupling isn't set up here for magnets.", "The remaining notes are on the crystal's structure and ground state.", "r²SCAN+U can choose the wrong magnetic order, or give one to a crystal that really has none."], "caution": "The crystal's structure or ground state is in some doubt; see the notes after the results.", "structure": {"cell": {"a": 12.132, "b": 6.369, "c": 5.863, "beta": 94.14}, "sites": [["Ag", "2a", 0, 0, 0], ["Ag", "4f", 0.25, 0.25, 0.5], ["Cr", "2d", 0, 0.5, 0.5], ["I", "4i", 0.2073, 0, 0.8649], ["F", "4i", 0.3713, 0, 0.3071], ["F", "8j", 0.0683, 0.287, 0.3336]], "relaxed_in": "r²SCAN+U (U = 1 eV on Cr)", "starting_structure": "a calculated one from the Alexandria database"}, "values": {"band_gap_eV": 0.33, "gap_type": "indirect, but nearly direct", "least_direct_gap_eV": 0.35, "band_gap_with_spin_orbit_eV": null, "sizes_of_the_largest_moments_within_atomic_spheres_μB": {"Cr": 2.26, "Ag": 0.25, "I": 0.18}}, "ground_state": {"method": "r²SCAN+U", "program": "dft", "energy_above_hull_meV_per_atom": 94, "band_gap_eV": 0.0, "band_gap_with_spin_orbit_eV": 0.0, "magnetic_order": "antiferromagnetic"}, "notes_on_the_results": {"notes": ["The remaining notes are on the crystal's structure and ground state.", "The crystal comes out as a metal with its U, which suits insulators: a U favours moments, and an order of charges or orbitals that would open a gap can be missed.", "Spin–orbit coupling takes the ground state's density of states at the Fermi level from 0.13 to 0.07 per eV per atom."]}, "run_times": {"this_property": ["HSE06 single point with band energies, 3 runs (24 atoms, 50 k-points, spin-polarised): from 3.1 min to 3.8 min (both of those: bands at 12 k-points) on 32 vCPUs (Intel Xeon), summing to 11 min.", "PBEsol+U single point, 2 runs (24 atoms, 9 k-points, spin-polarised): 29 to 32 s each on 4 vCPUs (Intel Xeon).", "PBEsol+U search for the lowest filling of the orbitals (24 atoms, 9 k-points, spin-polarised, light settings): 3.4 min on 4 vCPUs (Intel Xeon).", "Together these used 6.0 vCPU-hours."]}}